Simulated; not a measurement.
{"formula": "NpNBr", "space_group": "P4/nmm", "property": "relaxed structure and formation energy", "method": {"name": "r²SCAN+rVV10", "program": "dft", "known_error": "On compounds of Pa to Cm in our tests, with or without rVV10, it missed over 50 measured formation enthalpies by 0.07 to 0.08 eV per atom and 147 volumes by 2.2% on average."}, "notes": ["A learned potential took the relaxation's first steps, and DFT finished it. No distortion of lower symmetry was looked for, except any that an order of spins or orbitals brings, so the crystal may be unstable against one.", "In our tests the cohesive energies of Th to Cm missed by up to 1 eV per atom.", "The formation energy is relative to α-Np, N₂ molecules and solid Br₂.", "A partly filled 5f shell has several states in r²SCAN, and a calculation can end in one that is up to 0.1 eV per atom above the lowest, with another gap and another ranking of the magnetic orders.", "The moments on neptunium are the spins alone, without the orbital moment, which opposes the spin and is usually as large or larger. The real moments on neptunium, and their order, may be quite different, or they may vanish.", "Neptunium has no stable isotope, so this crystal is radioactive.", "r²SCAN+rVV10 can give a metal moments that are too large, or that the real one lacks, and can choose the wrong order."], "caution": "Some of these results are doubtful; see the notes after them.", "structure": {"origin_choice": 2, "cell": {"a": 3.902, "c": 7.894}, "sites": [["Np", "2c", 0.25, 0.25, 0.143], ["N", "2a", 0.75, 0.25, 0], ["Br", "2c", 0.25, 0.25, 0.6518]], "relaxed_in": "r²SCAN+rVV10", "before_relaxation": {"source": "a calculated one, made by putting other elements into a structure from the Materials Project or the Crystallography Open Database and relaxing it with the learned potential PET-OMat", "space_group": "P4/nmm", "origin_choice": 2, "cell": {"a": 3.841, "c": 8.933}, "sites": [["Np", "2c", 0.25, 0.25, 0.1284], ["N", "2a", 0.75, 0.25, 0], ["Br", "2c", 0.25, 0.25, 0.678]]}}, "values": {"formation_energy_eV_per_atom": -1.844, "cohesive_energy_eV_per_atom": 5.57, "band_gap_eV": 0.0, "states_at_fermi_level_per_eV_per_atom": 0.15, "unenhanced_sommerfeld_coefficient_mJ_per_K2_per_mol_of_atoms": 0.36, "density_g_per_cm3": 9.14, "volume_Å3_per_atom": 20.03, "magnetic_order": "ferromagnetic", "kind_of_order_is_decided_in_this_method": false, "net_moment_μB_per_formula_unit": 3.0, "dimensions_of_bonding": 2, "is_polar": false, "nearest_neighbours_Å": {"Np–N": 2.25, "Np–Br": 3.2}, "neighbours": {"Np": "4 N at 2.25 Å and 4 Br at 3.20 Å [1 more Br at 3.88 Å]", "N": "4 Np at 2.25 Å", "Br": "4 Np at 3.20 Å"}, "shortest_distances_of_other_pairs_Å": {"Np–Np": 3.57}}, "notes_on_the_results": {"notes": ["The states at the Fermi level are averaged over about 0.1 eV. Its bands overlap so little that this average may be what gives it most of them, so they and the Sommerfeld coefficient are only rough.", "Through its 4 N and 4 Br, Np shares faces with 4 Np, edges with 4 Np, and corners with 4 Np.", "The strongest bonds, judged by their lengths, form layers, and the shortest contact between those is Br–Br at 3.66 Å.", "No energy above the hull was calculated in this method.", "The magnetic order is undecided, since the lowest states are too close to rank with confidence.", "An order of the f orbitals strains the crystal by up to 0.3%, which is averaged out in the structure that is given.", "It has no gap, as the valence and conduction bands overlap, by at least 0.13 eV. r²SCAN puts the filled 5f levels of neptunium too high and the empty ones too low, which can close a gap, and then makes its magnetic order unreliable. Such salts are usually insulators, so the real crystal may well have a gap.", "The f electrons can settle in several states here, and a plain start needn't reach the lowest. So after a first relaxation and search of the magnetic orders, the DFT code searched for it, on coarse settings and with no symmetry imposed. The r²SCAN+rVV10 structure and order were then found again, starting from that search's orbitals, which may have less symmetry than the structure that is given. A lower state may still exist, as in a larger cell. Each search of the orbitals was also tried with a negligible U, of 10⁻⁶ eV, which can change where it ends. The crystal isn't compared with competing phases, since their orbitals weren't searched in that way. The ground state wasn't run with spin–orbit coupling, since such a run can't be started from chosen orbitals here."]}, "run_times": {"relaxation_and_ground_state": ["r²SCAN+rVV10 single point, 26 runs: from 19 s (6 atoms, 384 k-points, light settings) to 16 min (12 atoms, 192 k-points, spin-polarised, light settings) on 4 vCPUs (Intel Xeon), summing to 2.0 h.", "r²SCAN+rVV10 single point, 12 runs (spin-polarised, light settings): from 10 s (12 atoms, 196 k-points) to 44 min (24 atoms, 96 k-points) on 16 vCPUs, summing to 75 min.", "r²SCAN+rVV10 single point, 3 runs (6 atoms, spin-polarised): from 40 s (72 k-points) to 16 min (784 k-points) on 8 vCPUs (Intel Xeon), summing to 20 min.", "r²SCAN+rVV10 relaxation, 4 runs (spin-polarised): from 51 s (6 atoms, 128 k-points, 2 steps) to 36 min (12 atoms, 84 k-points, 13 steps) on 4 vCPUs (Intel Xeon), summing to 43 min.", "r²SCAN+rVV10 relaxation, 11 runs (spin-polarised): from 22 s (6 atoms, 726 k-points, 4 steps) to 23 min (24 atoms, 90 k-points, 12 steps) on 16 vCPUs, summing to 59 min.", "r²SCAN+rVV10 relaxation (6 atoms, 294 k-points, spin-polarised, 14 steps): 14 min on 8 vCPUs (Intel Xeon).", "r²SCAN+rVV10 search for the lowest filling of the orbitals, 2 runs (6 atoms, 18 k-points, spin-polarised, light settings): 30 to 43 s each on 8 vCPUs (Intel Xeon).", "r²SCAN+rVV10 search for the lowest filling of the orbitals, 4 runs (spin-polarised, light settings): from 26 s (6 atoms, 18 k-points) to 2.1 min (12 atoms, 15 k-points) on 4 vCPUs (Intel Xeon), summing to 4.7 min.", "r²SCAN+rVV10 single point, with its SCF unconverged (24 atoms, 96 k-points, spin-polarised, light settings): 71 min on 4 vCPUs (Intel Xeon).", "r²SCAN+rVV10 single point with band energies (6 atoms, 784 k-points, bands at 894 k-points, spin-polarised): 4.5 min on 16 vCPUs (Intel Xeon).", "r²SCAN+rVV10 single point with band energies, 3 runs (6 atoms, 784 k-points, spin-polarised): from 10 min (bands at 37 k-points) to 13 min (bands at 30 k-points) on 4 vCPUs (Intel Xeon), summing to 34 min.", "Together these used 60 vCPU-hours."]}}